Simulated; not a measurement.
{"formula": "K2SeBr6", "space_group": "Fm-3m", "property": "phonon spectrum", "method": {"name": "harmonic phonons by finite displacements in r²SCAN+rVV10", "program": "Our DFT code for the forces and phonopy 4.13 for the interpolation, with our own scripts for the force constants and sums", "known_error": "In our tests of r²SCAN, 11 of 136 crystals with a measured structure had an imaginary mode, and in 7 crystals whose lowest mode was at 20i to 73i cm⁻¹, VASP's lay within 9 cm⁻¹ of it."}, "notes": ["The force constants are from frozen waves at 6 distinct wavevectors, on a superlattice that is at least 20 Å across.", "The LO–TO splitting is from Born charges and ε∞ found by perturbation theory in our DFT code with r²SCAN.", "The optical frequencies at Γ are without the shift of the longitudinal modes.", "The zone's boundary is listed only where a wave doubles the cell.", "The dispersion's lines are in the reciprocal axes of the conventional cell, and run from Γ up to the wave that doubles the primitive cell. A point with * is interpolated, which is least sure for the lowest branches, and can make a real mode imaginary. At ζ = 0 the longitudinal modes have their shift for that direction.", "A negative frequency is an imaginary one.", "The remaining notes are on the crystal's structure and ground state.", "A real form can lie above another if it is made at high pressure or temperature. DFT can also misrank two forms, as r²SCAN puts rutile above anatase, and hcp Co above bcc.", "The gap of a halide in r²SCAN+rVV10 is typically 25 to 35% too narrow, by our tests."], "caution": "Some of these results are doubtful; see the notes after them.", "values": {"has_imaginary_modes": true, "most_imaginary_frequency_cm-1": -29, "most_imaginary_at": "Γ", "highest_frequency_cm-1": 260, "optical_frequencies_at_gamma_cm-1": [-29, -29, -29, 58, 58, 58, 61, 61, 61, 67, 67, 67, 100, 100, 100, 108, 108, 108, 155, 155, 185, 224, 224, 224], "highest_longitudinal_frequency_at_gamma_cm-1": 257, "frequencies_at_zone_boundary_cm-1": {"X": [-28, 38, 38, 44, 44, 56, 57, 58, 58, 59, 59, 68, 71, 71, 87, 87, 93, 101, 103, 105, 105, 156, 168, 177, 211, 218, 218], "L": [22, 22, 23, 25, 25, 58, 58, 58, 58, 60, 61, 61, 75, 75, 80, 94, 94, 95, 98, 98, 115, 161, 161, 178, 198, 198, 259]}, "dispersion_cm-1": {"(ζ, 0, 0)": {"ζ = 0": [-29, -29, -29, 0, 0, 0, 58, 58, 61, 61, 61, 67, 67, 67, 78, 100, 100, 100, 108, 108, 108, 155, 155, 185, 224, 224, 257], "ζ = 1/2": [-28, 20, 20, 27, 27, 40, 58, 58, 59, 60, 60, 67, 68, 68, 84, 95, 95, 101, 105, 106, 106, 156, 162, 181, 221, 221, 239], "ζ = 1": [-28, 38, 38, 44, 44, 56, 57, 58, 58, 59, 59, 68, 71, 71, 87, 87, 93, 101, 103, 105, 105, 156, 168, 177, 211, 218, 218]}, "(ζ, ζ, 0)": {"ζ = 0": [-29, -29, -29, 0, 0, 0, 58, 58, 61, 61, 61, 67, 67, 67, 78, 100, 100, 100, 108, 108, 108, 155, 155, 185, 224, 224, 257], "ζ = 1/2": [20, 20, 23, 26, 38, 49, 58, 58, 59, 60, 61, 65, 69, 73, 82, 94, 95, 96, 98, 105, 109, 161, 161, 178, 198, 218, 248], "ζ = 1": [-28, 38, 38, 44, 44, 56, 57, 58, 58, 59, 59, 68, 71, 71, 87, 87, 93, 101, 103, 105, 105, 156, 168, 177, 211, 218, 218]}, "(ζ, ζ, ζ)": {"ζ = 0": [-29, -29, -29, 0, 0, 0, 58, 58, 61, 61, 61, 67, 67, 67, 78, 100, 100, 100, 108, 108, 108, 155, 155, 185, 224, 224, 257], "ζ = 1/4*": [-15, -15, -15, 19, 19, 39, 60, 60, 60, 60, 60, 63, 70, 70, 79, 98, 98, 98, 104, 104, 111, 157, 157, 182, 212, 212, 260], "ζ = 1/2": [22, 22, 23, 25, 25, 58, 58, 58, 58, 60, 61, 61, 75, 75, 80, 94, 94, 95, 98, 98, 115, 161, 161, 178, 198, 198, 259]}}, "density_of_states": {"bin_width_cm-1": 20, "percent_of_modes": [3, 12, 19, 16, 16, 10, 0, 3, 7, 1, 6, 2, 2], "percent_imaginary": 2.9}, "mean_frequency_cm-1": null, "zero_point_energy_meV_per_atom": null, "vibrational_entropy_J_per_K_mol_atoms": null, "isochoric_heat_capacity_J_per_K_mol_atoms": null}, "structure": {"cell": {"a": 10.357}, "sites": [["K", "8c", 0.25, 0.25, 0.25], ["Se", "4a", 0, 0, 0], ["Br", "24e", 0.2482, 0, 0]], "relaxed_in": "r²SCAN+rVV10", "starting_structure": "a measured one from the Crystallography Open Database"}, "ground_state": {"method": "r²SCAN+rVV10", "program": "our DFT code", "energy_above_hull_meV_per_atom": 8, "magnetic_order": "none"}, "notes_on_the_results": {"notes": ["There are imaginary modes at 3 of the 6 wavevectors that were calculated. The lowest calculated mode is 29i cm⁻¹ at Γ. It has 100% of its kinetic energy on Br. Br moves furthest. So the crystal would distort at 0 K, unless zero-point motion prevents it. Heat can make such a structure stable, which harmonic phonons can't show.", "The sums over the modes don't count as values, since they need every mode to be real. With every imaginary mode, which is 2.9% of all, taken as a real one of the same size, the sums over the zone give a mean frequency of 94 cm⁻¹, a zero-point energy of 17.4 meV per atom, and at 298 K an entropy of 50.6 and a heat capacity of 24.4 J/(K·mol of atoms). The lowest gap in the spectrum runs from 115 to 155 cm⁻¹.", "The remaining notes are on the crystal's structure and ground state.", "The crystal lies 8 meV per atom above another structure of this formula, one built by analogy with a form of K₂TeBr₆, in space group P2_1/c."]}, "run_times": {"this_property": ["Our DFT code, r²SCAN+rVV10 single point (9 atoms, 128 k-points): 10 s on 4 vCPUs (AMD EPYC).", "Our DFT code, r²SCAN+rVV10 single point, 22 runs: from 8 s (9 atoms, 128 k-points) to 36 s (36 atoms, 32 k-points) on 16 vCPUs, summing to 8.1 min.", "Our DFT code, r²SCAN DFPT permittivity and Born charges with their ground state (9 atoms, 4×4×4 k-mesh, further k-points of its own for the field's response): 17 s on 4 vCPUs (AMD EPYC).", "phonopy, phonon spectrum and thermal properties from given force constants (9 atoms): 2 s on 4 vCPUs (AMD EPYC).", "phonopy, phonon density of states from given force constants (9 atoms): 3 s on 4 vCPUs (AMD EPYC).", "phonopy, phonon dispersion from given force constants (9 atoms): 2 s on 4 vCPUs (AMD EPYC).", "Together these used 2.2 vCPU-hours."]}}